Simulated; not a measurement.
{"formula": "CoIn2TeO8", "space_group": "Cmmm", "property": "electric field gradients and quadrupole couplings", "method": {"name": "r²SCAN+U (U = 2.3 eV on Co)", "program": "dft", "known_error": "In our tests on 74 crystals, none a known magnet or with a U, 83 quadrupole couplings lay typically 10% from the measured ones, but small ones can be far off, and in four salts with nearly degenerate d orbitals Fe's Mössbauer splittings were mostly 1.6 to 3 times too large."}, "notes": ["The gradients are for atoms at rest. Vzz is the tensor's principal value of largest size. A coupling is the size of eQVzz/h, for the isotope's tabulated quadrupole moment Q (Stone, IAEA, INDC(NDS)-0833, 2021). A site's number counts its element's sites in the structure's order.", "Spin–orbit coupling is left out, which can move the gradients at and beside In and Te. In our tests it moved some heavy elements' by next to nothing, and Bi's in Bi₂Se₃ by over half.", "The gradients are those of the magnetic state, whose order, uneven filling of the orbitals or slight distortion can give a site a gradient or an asymmetry that the structure's symmetry forbids. Where it makes a site's atoms differ, the largest is given. An NQR line leaves out the hyperfine field of that order, which would split it.", "The remaining notes are on the crystal's structure and ground state.", "r²SCAN+U can choose the wrong magnetic order, or give one to a crystal that really has none."], "caution": "Some of these results are doubtful; see the notes after them.", "values": {"sites": {"Co": {"Vzz_1e21_V_per_m2": 11.5, "asymmetry": 0.65, "isotope": "59Co", "quadrupole_coupling_size_MHz": 116, "highest_NQR_line_MHz": 23.8}, "In": {"Vzz_1e21_V_per_m2": 3.12, "asymmetry": 0.38, "Vzz_axis": "along b (towards a neighbouring O)", "isotope": "115In", "quadrupole_coupling_size_MHz": 58.3, "highest_NQR_line_MHz": 9.6}, "Te": {"Vzz_1e21_V_per_m2": 3.97, "asymmetry": 0.13}, "O1": {"Vzz_1e21_V_per_m2": 11.1, "asymmetry": 0.58, "isotope": "17O", "quadrupole_coupling_size_MHz": 6.85, "highest_NQR_line_MHz": 1.94}, "O2": {"Vzz_1e21_V_per_m2": 11.5, "asymmetry": 0.79, "isotope": "17O", "quadrupole_coupling_size_MHz": 7.12, "highest_NQR_line_MHz": 1.95}, "O3": {"Vzz_1e21_V_per_m2": -12.8, "asymmetry": 0.74, "isotope": "17O", "quadrupole_coupling_size_MHz": 7.92, "highest_NQR_line_MHz": 2.19}}}, "structure": {"cell": {"a": 6.502, "b": 6.831, "c": 6.328}, "sites": [["Co", "2a", 0, 0, 0], ["In", "4l", 0, 0.5, 0.2456], ["Te", "2d", 0, 0, 0.5], ["O", "4g", 0.2763, 0, 0], ["O", "4h", 0.2918, 0, 0.5], ["O", "8n", 0, 0.1821, 0.2625]], "relaxed_in": "r²SCAN+U (U = 2.3 eV on Co)", "starting_structure": "a guess, made by putting other elements into a known structure and scaling its cell"}, "ground_state": {"method": "r²SCAN+U", "program": "dft", "energy_above_hull_meV_per_atom": 147, "magnetic_order": "antiferromagnetic", "kind_of_order_is_decided_in_this_method": false}, "notes_on_the_results": {"notes": ["By Löwdin's projections, In's p orbital along the axis of Vzz holds 0.40 electrons, and the two across it 0.38 each on average. These counts move charge from anions to cations, so they compare only between sites with like neighbours, and to about 0.03 electron. In our tests an imbalance of under 0.2 electron followed the gradient poorly.", "At Co, Te, O1, O2 and O3, a coarser mesh of k-points may change the gradient by up to a quarter, or by 0.04 × 10²¹ V/m² where it is small.", "The remaining notes are on the crystal's structure and ground state.", "The magnetic order is undecided, since the lowest states are too close to rank with confidence.", "The electrons with a U may settle in several states, and this is the lowest that a search found in this cell.", "The crystal comes out as a metal with its U, which suits insulators: a U favours moments, and an order of charges or orbitals that would open a gap can be missed."]}, "run_times": {"this_property": ["r²SCAN+U single point with electric field gradients, 2 runs (24 atoms, spin-polarised): 31 s (336 k-points) and 57 s (686 k-points) on 16 vCPUs (AMD EPYC).", "r²SCAN+U single point (24 atoms, 336 k-points, spin-polarised): 64 s on 16 vCPUs (AMD EPYC).", "Together these used 41 vCPU-minutes."]}}